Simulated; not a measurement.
{"formula": "Na3PtSb2", "space_group": "Immm", "property": "orbital make-up of the electronic states", "method": {"name": "r²SCAN+rVV10, with Löwdin's projections of the states", "program": "our DFT code", "known_error": "In our tests on 61 crystals, our DFT code and VASP agreed within 0.05 eV on a centre and 1 point on a share nine times in ten, but another choice of orbitals often changes a share by 10 to 60% of itself, and typically moves a centre by 0.1 eV, or by 0.3 for an early metal's d and 0.7 for a metal's p."}, "notes": ["Our DFT code projects the states on free atoms' orbitals, made orthogonal by Löwdin's method, and our own script averages over energy, so counts and shares are approximate.", "A shell's centre is the mean energy of the middle 80% of its filled states, over all its element's atoms, and its marks are the means around their 10% and 90% points. Its count includes its share of the bonds, so a formally empty shell has one too.", "Energies are from the Fermi level, and states are counted down to −12 eV, or −17 for Sb 5s and Sb 5p. A shell may have gaps between its marks, so its centre is a mean and needn't be a level. Weight in a distant band can pull a mark far out, and the centre too.", "Densities of states are of both spins, and are converged to about 5%, except beside narrow peaks and in dips. Those at the Fermi level are averaged over about 0.1 eV, so beside a steep edge they take in its tail.", "The rest of the states lies in shells that aren't named, such as most elements' outer s, or in no orbital, as between the atoms. Most metals' empty p shells aren't projected on, so their neighbours' counts and shares take in part of that weight.", "These states are calculated without spin–orbit coupling, which would split Pt 5d and Sb 5p."], "values": {"filled_shells": {"Pt 5d": {"electrons_per_atom": 9.2, "centre_eV": -3.01, "lower_mark_eV": -4.5, "upper_mark_eV": -1.3}, "Sb 5s": {"electrons_per_atom": 1.7, "centre_eV": -9.13, "lower_mark_eV": -10.3, "upper_mark_eV": -5.1}, "Sb 5p": {"electrons_per_atom": 4.0, "centre_eV": -2.3, "lower_mark_eV": -4.5, "upper_mark_eV": -0.5}}, "states_at_the_fermi_level_per_eV_per_atom": 0.26, "mean_states_per_eV_per_atom_in_ranges_from_the_fermi_level": {"−1.5 to 0 eV": 0.52, "−0.3 to 0 eV": 0.36, "0 to 0.3 eV": 0.18, "0 to 1.5 eV": 0.18}, "shares_at_the_fermi_level_percent": {"Sb 5p": 75, "Pt 5d": 18, "Sb 5s": 2, "the rest": 6}, "states_at_the_fermi_level_per_eV_per_atom_of_its_element": {"Pt 5d": 0.29, "Sb 5s": 0.012, "Sb 5p": 0.59}}, "structure": {"cell": {"a": 3.627, "b": 5.05, "c": 16.244}, "sites": [["Na", "2a", 0, 0, 0], ["Na", "4j", 0.5, 0, 0.1816], ["Pt", "2c", 0.5, 0.5, 0], ["Sb", "4j", 0.5, 0, 0.3792]], "relaxed_in": "r²SCAN+rVV10", "starting_structure": "a calculated one from the Alexandria database"}, "ground_state": {"method": "r²SCAN+rVV10", "program": "our DFT code", "energy_above_hull_meV_per_atom": 31, "magnetic_order": "none"}, "notes_on_the_results": {"notes": ["Within 1.5 eV of the Fermi level the density of states, per eV and atom and averaged over about 0.1 eV, is highest (0.70) at −1.30 eV. It stays above half of that from −1.83 to −0.12 eV, which reaches beyond those 1.5 eV. Within 1.5 eV of the Fermi level it is lowest (0.064) at +0.65 eV."]}, "run_times": {"this_property": ["Our DFT code, r²SCAN+rVV10 single point with density of states (6 atoms, 10×10×10 k-mesh, 19×19×19 k-mesh for the density of states): 39 s on 16 vCPUs (Intel Xeon)."]}}